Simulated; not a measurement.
{"formula": "Rb7Au3O2", "space_group": "I4/mmm", "property": "effective masses", "method": {"name": "r²SCAN without spin–orbit coupling or phonons, as the bare bands' conductivity masses, averaged over each edge's carriers at 300 K", "program": "The DFT code and BoltzTraP2 26.3.1"}, "notes": ["A carrier's mass is the harmonic mean over directions.", "The distance to the next band is the least at one k-point, among the states within 0.1 eV of the edge.", "Spin–orbit coupling on its heavy atoms can change the masses markedly.", "Values are capped at 50 mₑ. A heavier mass is only rough, and the interpolation's noise can make it far too light.", "Coordinates of k are in the reciprocal axes of the conventional cell.", "The remaining notes are on the crystal's structure and ground state.", "In an intermetallic compound, boride, carbide or silicide of a transition metal, the gap in r²SCAN can be too wide as well as too narrow."], "caution": "Some of these results are doubtful; see the notes after them.", "structure": {"cell": {"a": 5.498, "c": 28.124}, "sites": [["Rb", "2a", 0, 0, 0], ["Rb", "4e", 0, 0, 0.1932], ["Rb", "8g", 0, 0.5, 0.0958], ["Au", "2b", 0, 0, 0.5], ["Au", "4e", 0, 0, 0.3188], ["O", "4e", 0, 0, 0.099]], "relaxed_in": "r²SCAN", "starting_structure": "a calculated one from the Alexandria database"}, "values": {"electron_mass_mₑ": 0.57, "electron_masses_by_direction_mₑ": {"in the ab plane": 0.38, "along c": 17}, "electron_density_of_states_mass_mₑ": 1.8, "effective_density_of_conduction_states_at_300_K_per_cm3": 5.9e+19, "conduction_bottom_at": "zone-boundary point k = (0.5, 0, 0.5)", "distance_to_the_next_conduction_band_eV": 0.34, "hole_mass_mₑ": 1.6, "hole_masses_by_direction_mₑ": {"in the ab plane": 1.1, "along c": "over 50"}, "hole_density_of_states_mass_mₑ": 6.2, "effective_density_of_valence_states_at_300_K_per_cm3": 3.8e+20, "valence_top_at": "zone-boundary point k = (0, 0, 1)", "distance_to_the_next_valence_band_eV": 0.0}, "ground_state": {"method": "r²SCAN", "program": "dft", "energy_above_hull_meV_per_atom": 19, "magnetic_order": "none"}, "notes_on_the_results": {"notes": ["Holes, whose edge lies at the zone-boundary point k = (0, 0, 1): 1.09 mₑ in the ab plane and over 310 along c, with a harmonic mean of 1.64. Their density-of-states mass, with all bands and valleys, is 6.15 mₑ. Two bands meet at the edge, to within 5 meV.", "The gap of these bands, 0.45 eV, is well under HSE06's with spin–orbit coupling, 1.14, so their edges may be other states than the real ones, or have other shapes."], "on_the_method": {"known_error": "These bands' gap is far from HSE06's, which our tests don't cover, and a light band's mass can then be off by a factor of two or more."}}, "run_times": {"this_property": ["r²SCAN single point with band energies, 2 runs (12 atoms, 64 k-points): 22 s (bands at 1 k-point) and 31 s (bands at 21 k-points) on 4 vCPUs (Intel Xeon).", "r²SCAN single point with band energies, 5 runs (12 atoms, 64 k-points): from 16 s (bands at 106 k-points) to 57 s (bands at 320 k-points) on 16 vCPUs (Intel Xeon), summing to 3.2 min.", "BoltzTraP2, band interpolation and Boltzmann transport (12 atoms, 7 bands, 586 irreducible k-points): 13 s on 4 vCPUs (Intel Xeon).", "Together these used 56 vCPU-minutes."]}}